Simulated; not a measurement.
{"compound": "Ce(C4H14NSi2)4", "formula": "C16H56CeN4Si8", "g_per_mol": 669.4, "ligands_with_charges_guessed_from_their_bond_lengths": {"C4H14NSi2": "C[SiH](C)[N-][SiH](C)C, bound by 1 N"}, "crystal": "The start is a measured structure (at 103 K, Alan R. Crozier et al., 2013, doi:10.1039/c2cc37404h; COD 7108705). As it's used here, it's in P2_1/c and is made of molecules, with 4 C16H56CeN4Si8 in a primitive cell.", "method": "Plane-wave PAW DFT in VASP 6.6.1, at 520 eV, without spin–orbit coupling. rev-vdW-DF2 relaxed the crystal, with its cell and in its starting symmetry unless a mode at Γ proved clearly unstable, and the free molecule. r²SCAN-D4, r²SCAN+rVV10 and, in all but the dearest crystals, PBE0-D4 are single points on those structures. The compound is taken to stay this crystal and to evaporate whole: melting, other crystal forms, the loss of a ligand and decomposition weren't calculated, so a value doesn't show that it can be sublimed. Each molecule is in a cube that keeps it over 9 Å from its images, with a dipole correction. The crystal's k-mesh is 2×1×1 for its energies, in a primitive cell of 11.0×18.1×19.1 Å, and repeats over at least 10.5 Å for its relaxation. PBE0's exact exchange is cut off at 7 Å in both phases. No larger or smaller molecule was tried in the vapour. Its vibrations weren't calculated, so it has no vapour pressure, and the crystal's stability is untested.", "known_errors": ["In a check against measurements, rev-vdW-DF2 met our marks for enthalpies and temperatures, but missed our mark for changes between like compounds. They're mostly halides, carbonyls, cyclopentadienyls and β-diketonates, with no amide or alkoxide. Some vibrations, single points and gases' shapes were redone after its first scores.", "On 69 measured crystals the enthalpy's mean error was 13% in rev-vdW-DF2, 13% in r²SCAN-D4, 19% in r²SCAN+rVV10 and 11% in PBE0-D4, with biases of +8%, +3%, +17% and +3%. Part of that is the measurements', as two of one compound differ by 13% on average, in the 39 that have several. In rev-vdW-DF2 the change between 92 like pairs was off by 14 kJ/mol (81% of its mean size), with the right sign in 40 of the 53 changes of 10 kJ/mol or more.", "On 29, the kelvins at which a measured pressure is reached were off by 8%, 12%, 8% and 12%, in that order of methods, and the pressures by a mean 1.0, 1.6, 1.0 and 1.7 powers of ten. For the 16 metal-organics, hypothetical packings included, log10 of the calculated pressure over the measured one averaged +1.2, +1.9, +0.1 and +2.4, and 9 M(acac)3's entropies of sublimation were 12 to 20% too high, which r²SCAN+rVV10's high enthalpies offset.", "Hypothetical packings were off by 24% in 25 enthalpies and 15% in 6 temperatures, in rev-vdW-DF2. The worst temperature, ZrBr4's, was off by -44%.", "A second DFT program, our DFT code, repeated 44 early crystals' static energies on the same structures. It differed by a mean 1.5% in r²SCAN+rVV10, but was always lower in rev-vdW-DF2: by 4 to 7% for compounds with carbon, and by up to 18% for halides.", "In small crystals, 680 eV (six tested) or finer grids (five) moved the static energies by 0.6% at most. Another 3 Å on the least vacuum and the mesh's least repeat (eleven) moved them by up to 0.3%, or 2% in SbI3. A larger cell for the vibrations moved six crystals' entropies by up to 1.6%, and their lowest optical modes by up to 7%, but in 39 whose first cell had forces of over 0.04 eV/Å it moved the entropy by up to 6%, and in 17 of those a low mode by 10 to 58%. ", "For a random 30 early molecules of over 35 atoms, a longer search of the gas's shapes, from another seed, gained at most 0.6 kJ/mol (0.3% of the static energy). "], "spin": {"net_unpaired_electrons": "0", "about": "No other spin of the crystal's own molecule was calculated."}, "sublimation": [{"change": "Ce(C4H14NSi2)4, crystal → Ce(C4H14NSi2)4, gas", "static_energy_kJ_per_mol": {"rev-vdW-DF2": 147.5, "r²SCAN-D4": 128.2, "r²SCAN+rVV10": 143.3, "PBE0-D4": 131.5, "range": "19.3 kJ/mol, 14% of their mean size"}, "enthalpy_at_298_K_kJ_per_mol_guessed_as_2RT_less": {"rev-vdW-DF2": 142.5, "r²SCAN-D4": 123.2, "r²SCAN+rVV10": 138.4, "PBE0-D4": 126.5, "range": "19.3 kJ/mol, 15% of their mean size"}}], "parts_of_the_first_static_energy_kJ_per_mol": {"parting_the_rigid_molecules_in_rev-vdW-DF2": 154.0, "their_relaxing_in_the_gas_in_rev-vdW-DF2": -6.6, "the_D4_term_of_r²SCAN-D4": 98.0, "the_D4_term_of_PBE0-D4": 152.2}, "in_rev-vdW-DF2": {"mean_bonds_Å": {"measured": {"Ce–N": 2.247}, "relaxed_crystal": {"Ce–N": 2.279}, "gas": {"Ce–N": 2.285}}, "crystal": {"density_g_per_cm3": 1.231, "short_contacts_between_molecules_Å": {"H···H": 2.17, "Si···H": 3.23, "C···H": 2.89}, "space_group": "P2_1/c", "hall_symbol": "-P 2ybc", "cell_Å_and_degrees": [18.114, 10.975, 19.133, 90.0, 108.215, 90.0], "fractional_sites": "Ce 0.2495 0.1137 0.7549; Si 0.0658 0.1736 0.7228; Si 0.1621 0.3937 0.6945; Si 0.2125 0.0646 0.9247; Si 0.3205 0.8980 0.8691; Si 0.2276 0.0772 0.5844; Si 0.1842 0.8409 0.6546; Si 0.4443 0.1463 0.7559; Si 0.3722 0.3120 0.8503; N 0.1482 0.2459 0.7177; N 0.2601 0.0208 0.8637; N 0.2162 0.9889 0.6544; N 0.3710 0.1983 0.7881; C 0.0185 0.2491 0.7861; C 0.9906 0.1449 0.6313; C 0.0983 0.4357 0.5995; C 0.1469 0.5055 0.7631; C 0.1302 0.9580 0.9225; C 0.2798 0.0785 0.0218; C 0.2770 0.7493 0.8853; C 0.4194 0.9161 0.9377; C 0.3003 0.0205 0.5402; C 0.1352 0.1165 0.5101; C 0.2591 0.7280 0.6457; C 0.0894 0.8125 0.5803; C 0.4660 0.2531 0.6878; C 0.5369 0.1142 0.8326; C 0.3976 0.4675 0.8234; C 0.4356 0.2839 0.9474; H 0.0619 0.2823 0.8366; H 0.9794 0.1855 0.8019; H 0.9828 0.3273 0.7585; H 0.9707 0.2319 0.6028; H 0.9394 0.0983 0.6383; H 0.0141 0.0883 0.5957; H 0.1021 0.3671 0.5587; H 0.0369 0.4420 0.5976; H 0.1153 0.5245 0.5824; H 0.0861 0.5002 0.7633; H 0.1849 0.4844 0.8191; H 0.1583 0.6000 0.7500; H 0.0951 0.9389 0.8652; H 0.0921 0.9976 0.9515; H 0.1526 0.8705 0.9492; H 0.3057 0.9896 0.0429; H 0.2488 0.1116 0.0594; H 0.3277 0.1424 0.0249; H 0.2790 0.7448 0.9436; H 0.3096 0.6705 0.8745; H 0.2160 0.7406 0.8508; H 0.4436 0.0061 0.9318; H 0.4597 0.8460 0.9300; H 0.4170 0.9084 0.9944; H 0.3569 0.0004 0.5812; H 0.3087 0.0895 0.5014; H 0.2787 0.9369 0.5083; H 0.0913 0.1548 0.5327; H 0.1103 0.0343 0.4782; H 0.1464 0.1832 0.4715; H 0.2688 0.7378 0.5918; H 0.2414 0.6329 0.6503; H 0.3151 0.7437 0.6887; H 0.0446 0.8784 0.5834; H 0.0669 0.7204 0.5848; H 0.0965 0.8204 0.5253; H 0.4124 0.2795 0.6442; H 0.5056 0.2094 0.6617; H 0.4944 0.3371 0.7151; H 0.5601 0.1989 0.8626; H 0.5820 0.0770 0.8111; H 0.5274 0.0480 0.8722; H 0.4566 0.4655 0.8182; H 0.3569 0.4989 0.7708; H 0.3981 0.5347 0.8665; H 0.4228 0.1959 0.9686; H 0.4273 0.3566 0.9840; H 0.4974 0.2841 0.9505; H 0.0985 0.0502 0.7548; H 0.2455 0.4014 0.6952; H 0.1786 0.1884 0.8997; H 0.3305 0.8995 0.7928; H 0.2609 0.1932 0.6270; H 0.1714 0.8215 0.7279; H 0.4153 0.0279 0.7164; H 0.2879 0.3118 0.8502"}, "gas": {"Ce(C4H14NSi2)4": {"search": "The learned potential OrbMol-v2 relaxed 40 shaken starts, with any groups turned, and no other isomer tried. DFT relaxed the shape that it has in the crystal's start, and the potential's lowest. They ended within 0.3 kJ/mol.", "ligand_atoms_at_bonding_distance": "Ce has 4 H and 4 N", "dipole_D": 0.01, "structure_Å": "Ce 0.000 0.000 0.000; Si 1.736 2.307 -1.376; Si 1.377 2.782 1.702; Si -2.226 1.443 -2.345; Si -2.095 -1.637 -1.777; Si 2.632 -1.479 1.055; Si 2.040 -2.134 -1.953; Si -1.192 -2.091 2.596; Si -2.274 0.810 2.099; N 1.190 1.940 0.209; N -1.660 0.010 -1.571; N 1.772 -1.378 -0.427; N -1.303 -0.571 1.789; C 1.166 3.966 -2.047; C 3.586 2.141 -1.659; C 3.168 3.242 2.062; C 0.318 4.335 1.784; C -1.612 1.588 -4.118; C -4.103 1.588 -2.332; C -1.892 -2.299 -3.524; C -3.797 -2.116 -1.142; C 2.806 -3.213 1.755; C 4.315 -0.644 1.078; C 1.618 -3.968 -1.927; C 3.805 -1.920 -2.575; C -0.324 -1.955 4.260; C -2.870 -2.910 2.845; C -2.080 1.546 3.816; C -4.105 0.619 1.723; H 0.088 4.116 -1.889; H 1.374 4.046 -3.127; H 1.705 4.785 -1.543; H 4.142 2.899 -1.084; H 3.826 2.287 -2.725; H 3.951 1.149 -1.358; H 3.822 2.357 2.062; H 3.554 3.951 1.311; H 3.250 3.725 3.049; H 0.658 5.081 1.048; H -0.737 4.105 1.567; H 0.371 4.797 2.784; H -0.516 1.496 -4.164; H -1.895 2.559 -4.556; H -2.044 0.794 -4.748; H -4.567 0.775 -2.914; H -4.419 2.543 -2.783; H -4.506 1.547 -1.309; H -2.676 -1.885 -4.180; H -1.988 -3.396 -3.542; H -0.913 -2.029 -3.946; H -3.930 -1.823 -0.090; H -3.942 -3.207 -1.216; H -4.590 -1.632 -1.735; H 1.846 -3.749 1.747; H 3.179 -3.183 2.792; H 3.529 -3.793 1.158; H 4.248 0.405 0.755; H 5.022 -1.163 0.410; H 4.740 -0.664 2.095; H 2.308 -4.519 -1.267; H 1.694 -4.405 -2.936; H 0.595 -4.132 -1.557; H 4.085 -0.858 -2.644; H 3.917 -2.366 -3.577; H 4.525 -2.420 -1.905; H 0.658 -1.469 4.154; H -0.170 -2.950 4.708; H -0.922 -1.356 4.966; H -3.511 -2.306 3.509; H -2.749 -3.902 3.310; H -3.401 -3.045 1.890; H -2.559 0.893 4.565; H -1.021 1.662 4.088; H -2.566 2.534 3.877; H -4.269 0.269 0.694; H -4.624 1.583 1.846; H -4.574 -0.105 2.409; H 1.053 1.198 -2.176; H 0.917 1.838 2.781; H -1.668 2.599 -1.556; H -1.066 -2.319 -0.877; H 1.713 -0.674 1.972; H 1.120 -1.452 -2.931; H -0.370 -2.985 1.706; H -1.701 1.794 1.080"}}}, "run_times": ["r²SCAN single point on a molecule, to choose its spin, in VASP (85 atoms): 108 s on 32 vCPUs (AMD EPYC).", "rev-vdW-DF2 relaxation of a crystal and its cell in VASP (340 atoms): 4,377 s on 32 vCPUs (Intel Xeon).", "single points on a crystal, up to r²SCAN+rVV10, in VASP (340 atoms): 2,530 s on 32 vCPUs (AMD EPYC).", "single points on a crystal, up to PBE0, in VASP (340 atoms): 11,390 s on 32 vCPUs (Intel Xeon).", "rev-vdW-DF2 single point on a molecule in its crystal's shape, in VASP (85 atoms): 324 s on 32 vCPUs (Intel Xeon).", "a search of a molecule's shapes, with the learned potential OrbMol-v2 (85 atoms): 262 s on 8 vCPUs (Intel Xeon).", "rev-vdW-DF2 relaxation of a molecule in VASP, 2 runs (85 atoms): 801 to 981 s each on 32 vCPUs (AMD EPYC, Intel Xeon).", "single points on a molecule, up to r²SCAN+rVV10, in VASP (85 atoms): 1,488 s on 32 vCPUs (Intel Xeon).", "single points on a molecule, up to PBE0, in VASP (85 atoms): 1,395 s on 32 vCPUs (Intel Xeon)."]}